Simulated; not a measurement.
{"formula": "Y2Mn17C2", "space_group": "P1", "property": "orbital make-up of the electronic states", "method": {"name": "r²SCAN, with Löwdin's projections of the states", "program": "our DFT code", "known_error": "In our tests on 61 crystals, our DFT code and VASP agreed within 0.05 eV on a centre and 1 point on a share nine times in ten, but another choice of orbitals often changes a share by 10 to 60% of itself, and typically moves a centre by 0.1 eV, or by 0.3 for an early metal's d and 0.7 for a metal's p."}, "notes": ["Our DFT code projects the states on free atoms' orbitals, made orthogonal by Löwdin's method, and our own script averages over energy, so counts and shares are approximate.", "A shell's centre is the mean energy of the middle 80% of its filled states, over all its element's atoms, and its marks are the means around their 10% and 90% points. Its count includes its share of the bonds, so a formally empty shell has one too.", "Energies are from the Fermi level, and states are counted down to −12 eV, or −17 for Y 4d and C 2p. A shell may have gaps between its marks, so its centre is a mean and needn't be a level. Weight in a distant band can pull a mark far out, and the centre too.", "Densities of states are of both spins, and are converged to about 5%, except beside narrow peaks and in dips. Those at the Fermi level are averaged over about 0.1 eV, so beside a steep edge they take in its tail.", "The rest of the states lies in shells that aren't named, such as most elements' outer s, or in no orbital, as between the atoms. Most metals' empty p shells aren't projected on, so their neighbours' counts and shares take in part of that weight.", "The d shell of Y is wide enough to take in part of the neighbours' states, so its weight in the filled states and at the Fermi level can be too high.", "The remaining notes are on the crystal's structure and ground state.", "r²SCAN can give a metal moments that are too large, or that the real one lacks, and can choose the wrong order.", "r²SCAN's large moments on Mn made several metals' volumes over 5% too large in our tests."], "caution": "The crystal's structure or ground state is in some doubt; see the notes after the results.", "values": {"filled_shells": {"Y 4d": {"electrons_per_atom": 2.3, "centre_eV": -2.32, "lower_mark_eV": -6.3, "upper_mark_eV": -0.3}, "Mn 3d": {"electrons_per_atom": 5.6, "centre_eV": -3.02, "lower_mark_eV": -4.5, "upper_mark_eV": -1.0}, "C 2p": {"electrons_per_atom": 3.6, "centre_eV": -4.06, "lower_mark_eV": -5.8, "upper_mark_eV": -1.3}}, "states_at_the_fermi_level_per_eV_per_atom": 0.69, "mean_states_per_eV_per_atom_in_ranges_from_the_fermi_level": {"−1.5 to 0 eV": 0.71, "−0.3 to 0 eV": 0.66, "0 to 0.3 eV": 0.66, "0 to 1.5 eV": 0.98}, "shares_at_the_fermi_level_percent": {"Mn 3d": 70, "Y 4d": 9, "C 2p": 2, "the rest": 19}, "states_at_the_fermi_level_per_eV_per_atom_of_its_element": {"Y 4d": 0.67, "Mn 3d": 0.6, "C 2p": 0.15}}, "structure": {"cell": {"a": 6.783, "b": 6.786, "c": 6.827, "alpha": 82.88, "beta": 82.93, "gamma": 82.55}, "sites": [["Y", "1a", 0, 0, 0], ["Y", "1a", 0.3266, 0.3244, 0.3114], ["Mn", "1a", 0.0194, 0.0067, 0.5147], ["Mn", "1a", 0.0204, 0.5198, 0.996], ["Mn", "1a", 0.1748, 0.6512, 0.648], ["Mn", "1a", 0.3161, 0.3016, 0.8183], ["Mn", "1a", 0.3192, 0.8062, 0.3128], ["Mn", "1a", 0.3802, 0.6747, 0.9441], ["Mn", "1a", 0.3828, 0.9483, 0.6593], ["Mn", "1a", 0.5382, 0.9986, 0.0006], ["Mn", "1a", 0.5694, 0.5534, 0.573], ["Mn", "1a", 0.6558, 0.9527, 0.378], ["Mn", "1a", 0.6598, 0.3812, 0.9552], ["Mn", "1a", 0.6683, 0.6493, 0.1711], ["Mn", "1a", 0.6756, 0.1629, 0.6646], ["Mn", "1a", 0.7674, 0.7533, 0.7457], ["Mn", "1a", 0.8239, 0.3013, 0.3194], ["Mn", "1a", 0.9486, 0.6658, 0.3706], ["Mn", "1a", 0.9675, 0.362, 0.6593], ["C", "1a", 0.1665, 0.6631, 0.1525], ["C", "1a", 0.6666, 0.1601, 0.1637]], "relaxed_in": "r²SCAN", "starting_structure": "a calculated one from the Alexandria database"}, "ground_state": {"method": "r²SCAN", "program": "our DFT code", "energy_above_hull_meV_per_atom": 29, "magnetic_order": "ferrimagnetic"}, "notes_on_the_results": {"notes": ["Within 1.5 eV of the Fermi level the density of states, per eV and atom and averaged over about 0.1 eV, is highest (1.22) at the upper end of that range. Within 1.5 eV of the Fermi level it is lowest (0.64) at −0.15 eV.", "The remaining notes are on the crystal's structure and ground state.", "The crystal's relaxation began in space group C2/m with 21 atoms in the primitive cell, and didn't keep that symmetry.", "A non-collinear magnetic order, of which none was calculated, is likely to be lower."]}, "run_times": {"this_property": ["Our DFT code, r²SCAN single point with density of states (21 atoms, 6×6×6 k-mesh, 10×10×10 k-mesh for the density of states, spin-polarised): 12 min on 16 vCPUs (AMD EPYC)."]}}